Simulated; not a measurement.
{"formula": "Si", "crystal": "Si", "space_group": "Fd-3m", "property": "how much a point defect lowers the lattice thermal conductivity", "of": {"defect": "Te on Si's site", "site": "8a (0.125, 0.125, 0.125)", "charge": 0, "unpaired_electrons": 0, "guest's_distance_from_that_site_in_r²SCAN_Å": 0.0, "masses_amu": {"Te": 127.6, "Si": 28.1}, "1e20_per_cm3_as_percent_of_the_atoms": 0.2}, "series": ["Defects on Si's site in Si, at a charge of 0, as scatterers of heat", "Te on Si's site in Si, at each charge, as a scatterer of heat", "Te on Si's site in different crystals, at a charge of 0, as a scatterer of heat"], "method": {"programs": "VASP 6.6.1 for the forces, phono3py 4.13 for three-phonon scattering and the Boltzmann equation, FourPhonon 1.3 for four-phonon scattering, and our own scripts for the sum over the three lowest branches, isotope scattering (by Tamura's formula), relaxations, force constants and T-matrix", "steps": ["The defect's spin and starting structure were taken from a separate search of ours in VASP, among several structures. By that search's energies in r²SCAN, set against HSE06's band edges, this is its stable charge for Fermi levels from 0.94 to 1.14 eV above the valence-band top, in a gap of 1.14 eV.", "It was relaxed in r²SCAN in supercells of 64 and 216 sites, and from r²SCAN's structure in HSE06 and in PBEsol in 64, each at that method's own lattice constants. Since one k-point can distort a defect in the small supercell, r²SCAN relaxed it there with 4 symmetric ones, and the force that one alone then leaves was taken out of the other two methods' relaxations. Its distances and stretching constants are given for the large supercell in r²SCAN, and for the small one in the other two.", "In each of those, force constants were calculated for the guest and its first neighbours, and for any far-moved or spin-bearing atoms and their neighbours, by moves of ±0.02 Å, with symmetry used for equivalent atoms. In r²SCAN's small supercell that was done for the nearest 17 atoms, out to about the second neighbours, and every method takes the outer ones' part from there. HSE06 and PBEsol take the change from the small supercell to the large one from r²SCAN. Further out, to about 11 Å, the change in the force constants comes from the defect's strain and the pure crystal's third-order constants.", "Each phonon's rate of scattering is the T-matrix's, which holds to all orders for one defect in an endless crystal (after Mingo and others, 2010). It's averaged over the defect's orientations, multiplied by the concentration, and added to the phonon's other rates. A rate that is given for a frequency is a weighted mean over the phonons within about 12% of it, each scaled to it as the fourth power (or within about 20% and as the square, for the pure crystal's). So near a sharp resonance it can be far from the rate at that very frequency. Mass and bonds interfere, so their separate parts don't add up to the whole. A resonance here is a frequency at which one scattering channel's phase shift rises through an odd multiple of π/2, where that channel scatters as strongly as it can. It may be sharp or very broad, and is counted only if the shift goes on by at least 0.1π before it falls back. The shifts are found with the crystal's spectrum smoothed over about 0.2% of its highest frequency, so a resonance that needs a sharper feature of that spectrum, such as a flat band's edge, isn't counted. In 200 tests on coarser grids of frequencies and wavevectors, 96% gave the same result within 3%. In the others the lowest resonance moved by up to 60%, or was found on only one grid.", "The pure crystal was relaxed in each method, at 0 K and with no thermal expansion. HSE06's was relaxed in r²SCAN with the hybrid's change in the forces and stress added, as found in a supercell of 64 atoms.", "Its harmonic force constants come from moving each atom by ±0.02 Å, in r²SCAN in a supercell of 216 atoms. HSE06's and PBEsol's are those, plus the method's own difference from r²SCAN in 64 atoms. Each supercell has one k-point, away from Γ, and a cutoff of 420 eV.", "Its third- and fourth-order constants were fitted to the forces in small, randomly shaken supercells, in r²SCAN and in PBEsol. HSE06 has no fit of its own. It takes r²SCAN's, with the third order multiplied by 1.02, the ratio of the two methods' cubic forces in one shaken supercell.", "The conductivity is the lattice's alone, with three-phonon, four-phonon and natural isotope scattering, and is a mean over directions unless one is named. Relaxation times were summed over a mesh of 29,791 wavevectors, except in the three lowest branches, which our own script summed over 6,000 distinct ones that crowd towards Γ. There the three- and four-phonon rates are interpolated, with the three-phonon ones near Γ calculated on meshes two and four times as fine. For longer waves than were calculated, both are taken to fall as the square of the frequency. What the full solution of the Boltzmann equation adds to the relaxation times' result was taken from a mesh of 9,261 wavevectors, and the tunnelling between branches was added."], "known_error": "This method missed our pass mark against measurements at 300 K. For 11 impurities that give few free carriers, r²SCAN's added thermal resistivity is typically off by a factor of 1.6, either way, where the mark was 1.5. The worst three are off by 2.5 to 3, and the conductivity itself typically by 22%. Of 21 pairs of their samples that differ clearly, 15 are in the right order. A twelfth impurity gave no result. The change in the force constants is cut off beyond the nearest atoms, in every method alike. Against r²SCAN's own forces for a frozen sound wave, on ten dopants, that put the bonds' part of the scattering off by about 10% in the middle of the acoustic band, and by a typical factor of 1.5 (2.7 at worst) at the lowest frequencies tested, either way. Against published calculations of 12 defects, r²SCAN's added resistivity is within 40% for nine. For three shallow dopants it's about two to four times smaller than theirs, which we haven't explained."}, "results": {"r²SCAN": {"mean_conductivity_at_300_K_W_per_m_K": {"pure": 159, "1e17 per cm³": 158, "1e18 per cm³": 149, "1e19 per cm³": 116, "1e20 per cm³": 54.3, "1e21 per cm³": 15.9}, "defects_per_cm3_that_lower_it_by": {"a tenth": 2e+18, "half": 3.9e+19}, "with_1e20_defects_per_cm3": {"fall_at_300_K_percent": 66, "added_thermal_resistivity_at_300_K_m_K_per_kW": 12, "conductivity_at_300_K_with_part_of_the_scattering_W_per_m_K": {"the change of mass alone": 68.9, "the change of the bonds alone": 77.5}, "other_conductivities_W_per_m_K": {"at 200 K": {"pure": 285, "with_defects": 71.9}, "at 400 K": {"pure": 110, "with_defects": 44.9}, "at 600 K": {"pure": 67.1, "with_defects": 33.5}, "with boundaries that limit free paths to 20 nm, at 300 K": {"pure": 17.9, "with_defects": 12.9}, "with boundaries that limit free paths to 100 nm, at 300 K": {"pure": 46.2, "with_defects": 22.6}, "with boundaries that limit free paths to 1000 nm, at 300 K": {"pure": 95.0, "with_defects": 31.5}}, "below_which_half_of_the_heat_is_carried_by_relaxation_times_at_300_K": {"frequency_THz": {"pure": 3.1}, "free_path_nm": {"pure": 370}}, "mean_scattering_rates_of_phonons_at_300_K_per_ns": {"1 THz": {"by_the_defects": 0.79, "by_their_mass_alone": 0.4, "by_their_bonds_alone": 0.3, "in_the_pure_crystal": 0.95}, "1.5 THz": {"by_the_defects": 6.9, "by_their_mass_alone": 2.8, "by_their_bonds_alone": 1.8, "in_the_pure_crystal": 2.5}, "2 THz": {"by_the_defects": 120, "by_their_mass_alone": 17, "by_their_bonds_alone": 7.7, "in_the_pure_crystal": 5.5}, "3 THz": {"by_the_defects": 97, "by_their_mass_alone": 330, "by_their_bonds_alone": 190, "in_the_pure_crystal": 14}, "4 THz": {"by_the_defects": 120, "by_their_mass_alone": 88, "by_their_bonds_alone": 120, "in_the_pure_crystal": 41}, "6 THz": {"by_the_defects": 140, "by_their_mass_alone": 63, "by_their_bonds_alone": 94, "in_the_pure_crystal": 53}}}, "lowest_resonance": {"frequency_THz": 2.3}, "the_guest's_neighbours": [{"to": "4 Si", "distance_Å": 2.67, "stretching_constant_eV_per_Å2": 3.3}], "Si's_neighbours_in_the_pure_crystal": [{"to": "4 Si", "distance_Å": 2.36, "stretching_constant_eV_per_Å2": 7.8}], "principal_stiffnesses_against_moving_that_atom_alone_eV_per_Å2": {"Te": [8.2, 8.2, 8.2], "Si in the pure crystal": [13.8, 13.8, 13.8]}}, "HSE06": {"mean_conductivity_at_300_K_W_per_m_K": {"pure": 167, "1e17 per cm³": 166, "1e18 per cm³": 157, "1e19 per cm³": 121, "1e20 per cm³": 56.4, "1e21 per cm³": 16.4}, "defects_per_cm3_that_lower_it_by": {"a tenth": 1.8e+18, "half": 3.8e+19}, "with_1e20_defects_per_cm3": {"fall_at_300_K_percent": 66, "added_thermal_resistivity_at_300_K_m_K_per_kW": 12, "conductivity_at_300_K_with_part_of_the_scattering_W_per_m_K": {"the change of mass alone": 71.8, "the change of the bonds alone": 80.7}, "other_conductivities_W_per_m_K": {"at 200 K": {"pure": 302, "with_defects": 74.7}, "at 400 K": {"pure": 116, "with_defects": 46.8}, "at 600 K": {"pure": 70.9, "with_defects": 35.0}, "with boundaries that limit free paths to 20 nm, at 300 K": {"pure": 18.1, "with_defects": 13.0}, "with boundaries that limit free paths to 100 nm, at 300 K": {"pure": 46.6, "with_defects": 23.0}, "with boundaries that limit free paths to 1000 nm, at 300 K": {"pure": 97.0, "with_defects": 32.0}}, "below_which_half_of_the_heat_is_carried_by_relaxation_times_at_300_K": {"frequency_THz": {"pure": 3.0}, "free_path_nm": {"pure": 440}}, "mean_scattering_rates_of_phonons_at_300_K_per_ns": {"1 THz": {"by_the_defects": 0.79, "by_their_mass_alone": 0.39, "by_their_bonds_alone": 0.3, "in_the_pure_crystal": 0.88}, "1.5 THz": {"by_the_defects": 6.9, "by_their_mass_alone": 2.8, "by_their_bonds_alone": 1.8, "in_the_pure_crystal": 2.3}, "2 THz": {"by_the_defects": 120, "by_their_mass_alone": 16, "by_their_bonds_alone": 7.7, "in_the_pure_crystal": 5.0}, "3 THz": {"by_the_defects": 93, "by_their_mass_alone": 330, "by_their_bonds_alone": 200, "in_the_pure_crystal": 13}, "4 THz": {"by_the_defects": 120, "by_their_mass_alone": 87, "by_their_bonds_alone": 120, "in_the_pure_crystal": 39}, "6 THz": {"by_the_defects": 130, "by_their_mass_alone": 63, "by_their_bonds_alone": 96, "in_the_pure_crystal": 56}}}, "lowest_resonance": {"frequency_THz": 2.3}, "the_guest's_neighbours": [{"to": "4 Si", "distance_Å": 2.65, "stretching_constant_eV_per_Å2": 3.6}], "Si's_neighbours_in_the_pure_crystal": [{"to": "4 Si", "distance_Å": 2.35, "stretching_constant_eV_per_Å2": 8.1}], "principal_stiffnesses_against_moving_that_atom_alone_eV_per_Å2": {"Te": [8.7, 8.7, 8.7], "Si in the pure crystal": [14.3, 14.3, 14.3]}}, "PBEsol": {"mean_conductivity_at_300_K_W_per_m_K": {"pure": 127, "1e17 per cm³": 126, "1e18 per cm³": 119, "1e19 per cm³": 94.4, "1e20 per cm³": 47.1, "1e21 per cm³": 14.4}, "defects_per_cm3_that_lower_it_by": {"a tenth": 1.9e+18, "half": 4.6e+19}, "with_1e20_defects_per_cm3": {"fall_at_300_K_percent": 63, "added_thermal_resistivity_at_300_K_m_K_per_kW": 13, "conductivity_at_300_K_with_part_of_the_scattering_W_per_m_K": {"the change of mass alone": 59.1, "the change of the bonds alone": 66.8}, "other_conductivities_W_per_m_K": {"at 200 K": {"pure": 231, "with_defects": 63.2}, "at 400 K": {"pure": 87.3, "with_defects": 38.3}, "at 600 K": {"pure": 52.9, "with_defects": 28.1}, "with boundaries that limit free paths to 20 nm, at 300 K": {"pure": 15.3, "with_defects": 11.4}, "with boundaries that limit free paths to 100 nm, at 300 K": {"pure": 36.2, "with_defects": 19.5}, "with boundaries that limit free paths to 1000 nm, at 300 K": {"pure": 73.1, "with_defects": 27.2}}, "below_which_half_of_the_heat_is_carried_by_relaxation_times_at_300_K": {"frequency_THz": {"pure": 2.6}, "free_path_nm": {"pure": 540}}, "mean_scattering_rates_of_phonons_at_300_K_per_ns": {"1 THz": {"by_the_defects": 1.1, "by_their_mass_alone": 0.51, "by_their_bonds_alone": 0.37, "in_the_pure_crystal": 1.1}, "1.5 THz": {"by_the_defects": 12, "by_their_mass_alone": 4.0, "by_their_bonds_alone": 2.3, "in_the_pure_crystal": 2.8}, "2 THz": {"by_the_defects": 510, "by_their_mass_alone": 30, "by_their_bonds_alone": 11, "in_the_pure_crystal": 6.3}, "3 THz": {"by_the_defects": 88, "by_their_mass_alone": 140, "by_their_bonds_alone": 180, "in_the_pure_crystal": 21}, "4 THz": {"by_the_defects": 93, "by_their_mass_alone": 53, "by_their_bonds_alone": 85, "in_the_pure_crystal": 66}, "6 THz": {"by_the_defects": 120, "by_their_mass_alone": 51, "by_their_bonds_alone": 95, "in_the_pure_crystal": 84}}}, "lowest_resonance": {"frequency_THz": 2.1}, "the_guest's_neighbours": [{"to": "4 Si", "distance_Å": 2.66, "stretching_constant_eV_per_Å2": 3.6}], "Si's_neighbours_in_the_pure_crystal": [{"to": "4 Si", "distance_Å": 2.35, "stretching_constant_eV_per_Å2": 7.7}], "principal_stiffnesses_against_moving_that_atom_alone_eV_per_Å2": {"Te": [7.9, 7.9, 7.9], "Si in the pure crystal": [13.1, 13.1, 13.1]}}}, "agreement": "At 300 K, 1e20 of these defects per cm³ lower the mean conductivity by 66% in r²SCAN, 66% in HSE06 and 63% in PBEsol. So the methods agree closely on the added resistivity, whose largest value is 1.14 times the smallest. Beside that of the Si that it replaces, the guest's mean stiffness is 41% lower in r²SCAN, 39% lower in HSE06 and 40% lower in PBEsol. In every method the changes of mass and of the bonds scatter about equally. The lowest resonance is at 2.3 THz in r²SCAN, 2.3 THz in HSE06 and 2.1 THz in PBEsol.", "structure": {"host": {"cell_in_Å": {"r²SCAN": {"a": 5.44}, "HSE06": {"a": 5.432}, "PBEsol": {"a": 5.436}}, "sites_in_r²SCAN": [["Si", "8a", 0.125, 0.125, 0.125]], "origin_choice": 2, "starting_structure": "a measured one from the Crystallography Open Database"}, "the_guest's_place_in_r²SCAN_as_fractions_of_the_cell": [0.125, 0.125, 0.125], "nearby_atoms_in_r²SCAN_in_Å_from_the_guest_with_x_along_a_and_y_in_the_plane_of_a_and_b": [["Te", 0.0, 0.0, 0.0], ["Si", 1.54, -1.54, 1.54], ["Si", 1.54, 1.54, -1.54], ["Si", -1.54, 1.54, 1.54], ["Si", -1.54, -1.54, -1.54], ["Si", 0.02, 2.76, 2.76], ["Si", 0.02, -2.76, -2.76], ["Si", -2.76, -2.76, 0.02], ["Si", -2.76, -0.02, 2.76], ["Si", 2.76, 2.76, 0.02], ["Si", 2.76, -0.02, -2.76], ["Si", -0.02, 2.76, -2.76], ["Si", -2.76, 0.02, -2.76], ["Si", -2.76, 2.76, -0.02], ["Si", -0.02, -2.76, 2.76], ["Si", 2.76, -2.76, -0.02], ["Si", 2.76, 0.02, 2.76]]}, "notes": {"on all the methods": ["These values are for this defect alone, spread at random, with no clusters or precipitates. The higher concentrations may be far more than the crystal can dissolve.", "Spin–orbit coupling is left out.", "In r²SCAN, the added resistivity at 1e20 per cm³ changes by 2.7% without the finest mesh of wavevectors, by relaxation times, and by 1.8% if the second neighbours' own force constants come from the strain alone.", "The pure crystal's own force constants and scattering rates were calculated once beforehand, in 83 core-hours, which the runs below leave out."], "on r²SCAN": ["Its highest filled level lies only 0.22 eV below the lowest empty one of that spin. The force constants are sensitive to that gap, and phonons may also scatter by exciting the electrons, which is left out.", "Left free, it lost some of the symmetry of r²SCAN's structure in the small supercell, but gained only 16 meV by that. The single k-point lacks that symmetry too and is the likely cause, so it was relaxed again with the symmetry held, and that is the structure used."], "on HSE06": ["Force constants that should be equal differ from their mean by up to 0.49 eV/Å², or 3.4% of a host atom's stiffness, so they are rough."], "on PBEsol": ["Its highest filled level lies only 0.28 eV below the lowest empty one of that spin. The force constants are sensitive to that gap, and phonons may also scatter by exciting the electrons, which is left out.", "Left free, it lost some of the symmetry of r²SCAN's structure in the small supercell, but gained only 3 meV by that. The single k-point lacks that symmetry too and is the likely cause, so it was relaxed again with the symmetry held, and that is the structure used."]}, "run_times": ["r²SCAN relaxation in VASP, 3 runs (64 to 216 atoms): 328 to 1,331 s each on 32 vCPUs (AMD EPYC, Intel Xeon).", "r²SCAN relaxation in VASP (64 atoms): 47 s on 16 vCPUs (Intel Xeon).", "r²SCAN force constants in VASP, 3 runs (64 atoms): 171 to 1,725 s each on 16 vCPUs (AMD EPYC, Intel Xeon).", "the change in the force constants, and the supercell's stability, 8 runs: 1 to 3 s each on 4 vCPUs (AMD EPYC, Intel Xeon).", "r²SCAN force constants in VASP, 5 runs (216 atoms): 890 to 2,348 s each on 32 vCPUs (AMD EPYC, Intel Xeon).", "the T-matrix, and the Boltzmann equation in phono3py, 3 runs: 316 to 417 s each on 16 vCPUs (AMD EPYC, Intel Xeon).", "the scattering's phase shifts, for any resonances, 3 runs: 69 to 86 s each on 16 vCPUs (Intel Xeon).", "HSE06 relaxation in VASP (64 atoms): 378 s on 16 vCPUs (AMD EPYC).", "HSE06 force constants in VASP, 2 runs (64 atoms): 1,152 to 1,617 s each on 16 vCPUs (AMD EPYC).", "PBEsol relaxation in VASP, 2 runs (64 atoms): 36 to 70 s each on 16 vCPUs (AMD EPYC).", "PBEsol force constants in VASP, 2 runs (64 atoms): 131 to 177 s each on 16 vCPUs (AMD EPYC, Intel Xeon)."]}